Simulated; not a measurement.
{"formula": "MgBeSe2", "space_group": "I-42d", "property": "Seebeck coefficient against doping and temperature", "of": {"carriers": "holes"}, "method": {"name": "Boltzmann equation at a constant relaxation time, on r²SCAN's bands with spin–orbit coupling", "program": "The DFT code and BoltzTraP2 26.3.1", "known_error": "In our only tests with gaps over 1 eV in r²SCAN, on three oxides and TiCoSb, whose gaps reach 2.2 eV, it fell short of all 14 measured coefficients, typically by a third."}, "notes": ["BoltzTraP2 interpolated the bands from 142 k-points that symmetry leaves distinct, and misses further points near the edges by about 1 meV.", "Each mass is that of one parabolic band with as many holes and the same conductivity or Seebeck coefficient.", "The values without an axis are for grains of all orientations side by side.", "While one sign of carrier conducts, the coefficient depends on how the relaxation time changes with energy, and not on its length. The second set of values has scattering in proportion to the density of states, which in doped crystals missed measurements by more, nearly always falling short, and sometimes had the wrong sign.", "Doping only moves the Fermi level in the static crystal's bands, which is crude at 10²¹ per cm³. Phonon drag and polarons are left out, and whether the crystal can be so doped or so heated isn't calculated.", "The remaining notes are on the crystal's structure and ground state.", "The gap in r²SCAN is typically 20 to 30% too narrow, by our tests."], "caution": "Some of these results are doubtful; see the notes after them.", "structure": {"cell": {"a": 5.644, "c": 10.715}, "sites": [["Mg", "4a", 0, 0, 0], ["Be", "4b", 0, 0, 0.5], ["Se", "8d", 0.2962, 0.25, 0.125]], "relaxed_in": "r²SCAN", "starting_structure": "a calculated one from the Alexandria database"}, "values": {"net_doping_per_cm3": [1e+18, 1e+19, 1e+20, 1e+21], "seebeck_coefficient_microvolt_per_K": {"300 K": [529, 337, 170, 59], "600 K": [652, 454, 265, 112], "900 K": [717, 519, 325, 151]}, "seebeck_coefficient_with_scattering_by_density_of_states_microvolt_per_K": {"300 K": [410, 224, 96, 23], "600 K": [550, 355, 177, 51], "900 K": [624, 426, 236, 79]}, "seebeck_coefficient_by_axis_microvolt_per_K": {"a": {"300 K": [537, 344, 171, 59], "600 K": [653, 456, 265, 111], "900 K": [717, 519, 324, 150]}, "c": {"300 K": [515, 325, 167, 61], "600 K": [650, 452, 264, 114], "900 K": [718, 520, 326, 154]}}, "conductivity_over_relaxation_time_1e18_per_ohm_m_s": {"300 K": [0.03, 0.3, 2.8, 24], "600 K": [0.027, 0.26, 2.6, 23], "900 K": [0.024, 0.24, 2.3, 21]}, "conductivity_over_relaxation_time_by_axis_1e18_per_ohm_m_s": {"a": {"300 K": [0.028, 0.28, 2.8, 24], "600 K": [0.026, 0.26, 2.5, 22], "900 K": [0.023, 0.23, 2.3, 20]}, "c": {"300 K": [0.033, 0.32, 2.9, 25], "600 K": [0.028, 0.28, 2.7, 24], "900 K": [0.025, 0.25, 2.4, 22]}}, "fermi_level_below_the_valence_band_top_eV": {"300 K": [-0.08, -0.02, 0.06, 0.22], "600 K": [-0.24, -0.12, 0.01, 0.2], "900 K": [-0.43, -0.25, -0.06, 0.16]}, "conductivity_mass_in_electron_masses": {"300 K": [0.94, 0.95, 1.0, 1.2], "600 K": [1.1, 1.1, 1.1, 1.2], "900 K": [1.2, 1.2, 1.2, 1.4]}, "seebeck_mass_in_electron_masses": {"300 K": [1.3, 1.4, 1.6, 2.0], "600 K": [1.7, 1.7, 1.8, 2.1], "900 K": [1.9, 1.9, 1.9, 2.1]}, "highest_power_factor_over_relaxation_time_1e10_W_per_m_K2_s": {"300 K": 9.2, "600 K": 28, "900 K": 47}, "doping_at_that_power_factor_per_cm3": {"300 K": 3e+20, "600 K": 8e+20, "900 K": 1e+21}, "seebeck_coefficient_at_that_power_factor_microvolt_per_K": {"300 K": 100, "600 K": 122, "900 K": 151}, "gap_of_these_bands_eV": 3.15}, "ground_state": {"method": "r²SCAN", "program": "dft", "energy_above_hull_meV_per_atom": 44, "magnetic_order": "none"}, "notes_on_the_results": {"notes": ["The bands have a gap of 3.15 eV, against a gap of 3.26 eV without spin–orbit coupling.", "Within 0.3 eV of their top, the valence bands have maxima at Γ (one valley) and at Γ (one valley, 0.05 eV lower).", "The highest power factor is sought among the dopings of 10¹⁷ to 10²¹ per cm³ that give the coefficient the carriers' own sign, and leave the Fermi level within 0.5 eV of the gap. At 900 K it is still rising at one of those limits."]}, "run_times": {"this_property": ["r²SCAN+SOC single point with band energies, 3 runs (8 atoms, 75 k-points): from 10 s (bands at 30 k-points) to 17 s (bands at 61 k-points) on 16 vCPUs (AMD EPYC), summing to 43 s.", "BoltzTraP2, band interpolation and Boltzmann transport (8 atoms, 16 bands, 142 irreducible k-points): 7 s on 4 vCPUs (AMD EPYC).", "BoltzTraP2, band interpolation and search for valleys (8 atoms, 16 bands, 142 irreducible k-points): 3 s on 4 vCPUs (AMD EPYC).", "Together these used 12 vCPU-minutes."]}}